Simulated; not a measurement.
{"formula": "Cu2AlBSe4", "space_group": "I-4", "property": "Pockels effect", "method": {"name": "r²SCAN perturbation theory for χ⁽²⁾, the Raman tensors, the Born charges and the vibrations at Γ, in a clamped cell at 0 K and at low optical frequency", "program": "The DFT code for χ⁽²⁾, the Raman tensors and the refractive indices for the vibrations, the Born charges and the clamped permittivity for the crystal's structure, with our own scripts for combining those by Veithen, Gonze and Ghosez's formula", "known_error": "In our tests on ten bulk crystals with gaps over 1.5 eV in r²SCAN, a main entry was typically 16% from the measured one and 0.6 to 1.3 times it, but three or four times off against films of AlN and GaN, and other entries were rougher."}, "notes": ["r is in Voigt's notation, with x, y and z along a, b and c. Symmetry gives the entries that aren't listed, and all change sign in the inverted crystal.", "Each largest value is over all polarisations of the light and directions of the field. The field's sense, which isn't given, is the one that makes r positive, and its parts' signs follow that.", "A field E changes the refractive index n by −n³rE/2.", "Copper's filled 3d levels lie too high in r²SCAN, which often makes the gap far too narrow, so the electrons' response may be several times too large.", "The remaining notes are on the crystal's structure and ground state.", "r²SCAN puts Cu's and Ag's filled d levels too high, so such a compound's gap is typically 0.6 to 1.1 eV too narrow, and can close."], "structure": {"cell": {"a": 5.424, "c": 10.442}, "sites": [["Cu", "2a", 0, 0, 0], ["Cu", "2c", 0, 0.5, 0.25], ["Al", "2b", 0, 0, 0.5], ["B", "2d", 0, 0.5, 0.75], ["Se", "8g", 0.222, 0.2754, 0.8645]], "relaxed_in": "r²SCAN", "starting_structure": "a calculated one from the Open Quantum Materials Database"}, "values": {"largest_r_pm_per_V": 1.03, "largest_n3r_pm_per_V": 22.6, "largest_n3r_over_the_permittivity_along_the_field_pm_per_V": 2.39, "of_the_largest_r": {"light_polarised": "at θ = 49° from z and φ = 0° from x", "field": "at θ = 67° from z and φ = 31° from x", "electrons_part_pm_per_V": 0.86, "ions_part_pm_per_V": 0.17, "clamped_permittivity_along_the_field": 9.47, "vibrations_that_give_most": [{"frequency_cm-1": 353, "part_pm_per_V": 0.13, "kinetic_energy": "77% on Al and 22% on Se"}, {"frequency_cm-1": 175, "part_pm_per_V": 0.08, "kinetic_energy": "57% on Se and 39% on Cu"}, {"frequency_cm-1": 534, "part_pm_per_V": -0.04, "kinetic_energy": "94% on B"}]}, "r_pm_per_V": {"r51": 0.81, "r13": 0.7, "r41": 0.51, "r63": 0.01}, "electrons_parts_pm_per_V": {"r51": 0.77, "r13": 0.76, "r41": 0.21, "r63": 0.2}, "ions_parts_pm_per_V": {"r51": 0.05, "r13": -0.06, "r41": 0.3, "r63": -0.19}, "refractive_indices_for_light_polarised": {"across c": 2.808, "along c": 2.791}}, "ground_state": {"method": "r²SCAN", "program": "dft", "energy_above_hull_meV_per_atom": 35, "magnetic_order": "none"}, "notes_on_the_results": {"notes": ["The electrons' response keeps r²SCAN's own gap, which is about 1.8 eV on its k-mesh, though a mesh can miss the band edges. The cell is clamped, as above its acoustic resonances, so the part that a piezoelectric strain adds is left out.", "The product n³r is largest for about the same light and field as r.", "The ratio of n³r to the clamped permittivity along the field is largest for about the same light and field as r.", "The structure was relaxed with older ones. The vibrations and the Born charges have the older ones too."]}, "run_times": {"this_property": ["r²SCAN DFPT Γ-point phonons, permittivity and Born charges with their ground state (8 atoms, 5×5×5 k-mesh, further k-points of its own for the field's response): 35 s on 16 vCPUs (AMD EPYC).", "r²SCAN DFPT Raman tensors and χ⁽²⁾ with their ground state (8 atoms, 5×5×5 k-mesh, further k-points of its own for the field's response): 4.1 min on 16 vCPUs (Intel Xeon).", "Together these used 75 vCPU-minutes."]}}